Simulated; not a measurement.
{"formula": "CrZrTaO6", "space_group": "P4_2nm", "property": "infrared spectrum", "method": {"name": "r²SCAN+U (U = 1 eV on Cr), from the harmonic vibrations at Γ and the Born charges, with those charges from Berry phases, and with the electronic permittivity in HSE06", "program": "dft", "known_error": "In our tests of r²SCAN on 200 measured infrared and Raman lines of 41 crystals, half of the frequencies were within 1.6% and nine in ten within 7%, soft ones worst, but no intensity was compared with a measurement; none of those tests was on a magnet."}, "notes": ["In our tests HSE06's electronic permittivity was 5% below the measured one in MnO, and 7 to 25% below PBEsol+U's in four oxides.", "By symmetry, the optical modes are 3B1 + 9B2, seen in Raman spectra alone; 8A1 + 14E, seen in both Raman and infrared spectra; and 3A2, seen in neither.", "Only a few kinds of bond are examined in naming a mode's motion, so it may also stretch others.", "The magnetic order has less symmetry than the atoms, and the modes are averaged over its domains, so any splitting that it causes is left out.", "The lines are at their harmonic, transverse frequencies. Stability away from Γ wasn't calculated. Intensities are areas, averaged over directions and for a mole of the formula as it's written. A relative one has the largest as 100, and is null where symmetry forbids the line. Brackets give the direction of the field that is absorbed. Only the main shares of the kinetic energy are given.", "The values leave out spin–orbit coupling.", "The remaining notes are on the crystal's structure and ground state.", "In our tests on oxides, the gap in r²SCAN with a U missed measured ones by 0.5 eV on average, and was about as often too wide as too narrow.", "r²SCAN+U can choose the wrong magnetic order, or give one to a crystal that really has none."], "structure": {"cell": {"a": 4.723, "c": 9.304}, "sites": [["Cr", "2a", 0, 0, 0], ["Zr", "2a", 0, 0, 0.3306], ["Ta", "2a", 0, 0, 0.6658], ["O", "4c", 0.1876, 0.1876, 0.833], ["O", "4c", 0.1988, 0.1988, 0.5095], ["O", "4c", 0.2008, 0.2008, 0.161]], "relaxed_in": "r²SCAN+U (U = 1 eV on Cr)", "starting_structure": "a calculated one from the Alexandria database"}, "values": {"infrared_active_lines": 22, "strongest_line_cm-1": 532, "its_intensity_km_per_mol": 2299, "total_intensity_km_per_mol": 12959, "highest_polar_longitudinal_frequency_cm-1": 803, "lines": [{"frequency_cm-1": 56, "symmetry": "E (⊥ c)", "relative_intensity": 0, "raman_active": true, "kinetic_energy": "Ta 58%, Zr 40%"}, {"frequency_cm-1": 133, "symmetry": "B1", "relative_intensity": null, "raman_active": true, "kinetic_energy": "O 100%"}, {"frequency_cm-1": 138, "symmetry": "B2", "relative_intensity": null, "raman_active": true, "kinetic_energy": "Ta 60%, Zr 26%"}, {"frequency_cm-1": 149, "symmetry": "E (⊥ c)", "relative_intensity": 2, "raman_active": true, "kinetic_energy": "Zr 36%, Cr 28%, Ta 23%"}, {"frequency_cm-1": 200, "symmetry": "E (⊥ c)", "relative_intensity": 5, "raman_active": true, "kinetic_energy": "Zr 55%, Ta 21%, O 19%"}, {"frequency_cm-1": 206, "symmetry": "A2", "relative_intensity": null, "raman_active": false, "kinetic_energy": "O 100%"}, {"frequency_cm-1": 220, "symmetry": "E (⊥ c)", "relative_intensity": 73, "raman_active": true, "kinetic_energy": "O 47%, Ta 33%, Cr 17%"}, {"frequency_cm-1": 238, "symmetry": "A2", "relative_intensity": null, "raman_active": false, "kinetic_energy": "O 100%"}, {"frequency_cm-1": 251, "symmetry": "B2", "relative_intensity": null, "raman_active": true, "kinetic_energy": "Zr 45%, Ta 31%, O 16%"}, {"frequency_cm-1": 271, "symmetry": "E (⊥ c)", "relative_intensity": 11, "raman_active": true, "kinetic_energy": "O 79%"}, {"frequency_cm-1": 273, "symmetry": "A1 (∥ c)", "relative_intensity": 73, "raman_active": true, "kinetic_energy": "Ta 50%, O 39%"}, {"frequency_cm-1": 283, "symmetry": "A1 (∥ c)", "relative_intensity": 62, "raman_active": true, "kinetic_energy": "Zr 74%, O 19%"}, {"frequency_cm-1": 290, "symmetry": "E (⊥ c)", "relative_intensity": 31, "raman_active": true, "kinetic_energy": "O 58%, Cr 19%"}, {"frequency_cm-1": 322, "symmetry": "E (⊥ c)", "relative_intensity": 37, "raman_active": true, "kinetic_energy": "Cr 60%, O 36%"}, {"frequency_cm-1": 327, "symmetry": "B2", "relative_intensity": null, "raman_active": true, "kinetic_energy": "Cr 67%, O 17%, Zr 16%"}, {"frequency_cm-1": 332, "symmetry": "B1", "relative_intensity": null, "raman_active": true, "kinetic_energy": "O 100%"}, {"frequency_cm-1": 332, "symmetry": "E (⊥ c)", "relative_intensity": 11, "raman_active": true, "kinetic_energy": "O 51%, Cr 37%"}, {"frequency_cm-1": 378, "symmetry": "A1 (∥ c)", "relative_intensity": 63, "raman_active": true, "kinetic_energy": "Cr 77%, O 21%", "motion": "stretches Cr–O"}, {"frequency_cm-1": 386, "symmetry": "B1", "relative_intensity": null, "raman_active": true, "kinetic_energy": "O 100%"}, {"frequency_cm-1": 399, "symmetry": "E (⊥ c)", "relative_intensity": 5, "raman_active": true, "kinetic_energy": "O 95%"}, {"frequency_cm-1": 416, "symmetry": "A2", "relative_intensity": null, "raman_active": false, "kinetic_energy": "O 100%"}, {"frequency_cm-1": 431, "symmetry": "B2", "relative_intensity": null, "raman_active": true, "kinetic_energy": "O 94%", "motion": "stretches Cr–O"}, {"frequency_cm-1": 447, "symmetry": "E (⊥ c)", "relative_intensity": 0, "raman_active": true, "kinetic_energy": "O 94%", "motion": "stretches Cr–O and Ta–O"}, {"frequency_cm-1": 467, "symmetry": "E (⊥ c)", "relative_intensity": 54, "raman_active": true, "kinetic_energy": "O 94%"}, {"frequency_cm-1": 487, "symmetry": "E (⊥ c)", "relative_intensity": 29, "raman_active": true, "kinetic_energy": "O 94%", "motion": "stretches Cr–O"}, {"frequency_cm-1": 522, "symmetry": "A1 (∥ c)", "relative_intensity": 1, "raman_active": true, "kinetic_energy": "O 98%"}, {"frequency_cm-1": 528, "symmetry": "A1 (∥ c)", "relative_intensity": 0, "raman_active": true, "kinetic_energy": "O 100%"}, {"frequency_cm-1": 532, "symmetry": "E (⊥ c)", "relative_intensity": 100, "raman_active": true, "kinetic_energy": "O 95%", "motion": "stretches Ta–O"}, {"frequency_cm-1": 561, "symmetry": "E (⊥ c)", "relative_intensity": 2, "raman_active": true, "kinetic_energy": "O 99%", "motion": "stretches Ta–O"}, {"frequency_cm-1": 576, "symmetry": "B2", "relative_intensity": null, "raman_active": true, "kinetic_energy": "O 95%", "motion": "stretches Cr–O"}, {"frequency_cm-1": 615, "symmetry": "B2", "relative_intensity": null, "raman_active": true, "kinetic_energy": "O 100%", "motion": "stretches Ta–O"}, {"frequency_cm-1": 638, "symmetry": "A1 (∥ c)", "relative_intensity": 0, "raman_active": true, "kinetic_energy": "O 100%", "motion": "stretches Ta–O"}, {"frequency_cm-1": 670, "symmetry": "B2", "relative_intensity": null, "raman_active": true, "kinetic_energy": "O 84%", "motion": "stretches Cr–O"}, {"frequency_cm-1": 690, "symmetry": "A1 (∥ c)", "relative_intensity": 3, "raman_active": true, "kinetic_energy": "O 100%", "motion": "stretches Cr–O"}, {"frequency_cm-1": 716, "symmetry": "B2", "relative_intensity": null, "raman_active": true, "kinetic_energy": "O 90%", "motion": "stretches Ta–O"}, {"frequency_cm-1": 802, "symmetry": "A1 (∥ c)", "relative_intensity": 0, "raman_active": true, "kinetic_energy": "O 100%", "motion": "stretches Ta–O"}, {"frequency_cm-1": 830, "symmetry": "B2", "relative_intensity": null, "raman_active": true, "kinetic_energy": "O 99%", "motion": "stretches Ta–O"}]}, "ground_state": {"method": "r²SCAN+U", "program": "dft", "energy_above_hull_meV_per_atom": 32, "magnetic_order": "antiferromagnetic"}, "notes_on_the_results": {"notes": ["The Born charges, as means over directions and each element's atoms, are 3.61 for Cr, 5.95 for Zr, 7.13 for Ta and −2.78 for O. A line's dipole needn't follow from the mean Born charges, since their principal values run from −4.56 to −1.20 for O."]}, "run_times": {"this_property": ["r²SCAN+U finite-difference Γ-point phonons with their ground state (36 atoms, 32 k-points, spin-polarised): 17 min on 16 vCPUs (AMD EPYC).", "r²SCAN+U single point with Berry-phase polarisation, 55 runs (36 atoms, 72 k-points, spin-polarised): 24 to 91 s each on 16 vCPUs, summing to 59 min.", "HSE06 single point (36 atoms, 12 k-points, spin-polarised): 48 s on 16 vCPUs (AMD EPYC).", "HSE06 DFPT permittivity and Born charges with their ground state (36 atoms, 12 k-points, further k-points of its own for the field's response, spin-polarised): 6.7 min on 32 vCPUs (AMD EPYC).", "Together these used 24 vCPU-hours."]}}